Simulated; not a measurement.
{"formula": "Na3Y2CrO6", "space_group": "C2/m", "property": "electric field gradients and quadrupole couplings", "method": {"name": "r²SCAN+U (U = 1 eV on Cr)", "program": "dft", "known_error": "In our tests on 74 crystals, none a known magnet or with a U, 83 quadrupole couplings lay typically 10% from the measured ones, but small ones can be far off, and in four salts with nearly degenerate d orbitals Fe's Mössbauer splittings were mostly 1.6 to 3 times too large."}, "notes": ["The gradients are for atoms at rest. Vzz is the tensor's principal value of largest size. A coupling is the size of eQVzz/h, for the isotope's tabulated quadrupole moment Q (Stone, IAEA, INDC(NDS)-0833, 2021). A site's number counts its element's sites in the structure's order.", "The gradients are those of the magnetic state, whose order, uneven filling of the orbitals or slight distortion can give a site a gradient or an asymmetry that the structure's symmetry forbids. Where it makes a site's atoms differ, the largest is given. An NQR line leaves out the hyperfine field of that order, which would split it.", "The remaining notes are on the crystal's structure and ground state.", "In our tests on oxides, the gap in r²SCAN with a U missed measured ones by 0.5 eV on average, and was about as often too wide as too narrow.", "r²SCAN+U can choose the wrong magnetic order, or give one to a crystal that really has none."], "caution": "The crystal's structure or ground state is in some doubt; see the notes after the results.", "values": {"sites": {"Na1": {"Vzz_1e21_V_per_m2": -1.31, "asymmetry": 0.76, "Vzz_axis": "at 39° to its shortest bond (to O)", "isotope": "23Na", "quadrupole_coupling_size_MHz": 3.29, "highest_NQR_line_MHz": 1.8}, "Na2": {"Vzz_1e21_V_per_m2": -1.09, "asymmetry": 0.16, "Vzz_axis": "at 64° to its shortest bond (to O)", "isotope": "23Na", "quadrupole_coupling_size_MHz": 2.73, "highest_NQR_line_MHz": 1.37}, "Y": {"Vzz_1e21_V_per_m2": 8.79, "asymmetry": 0.07}, "Cr": {"Vzz_1e21_V_per_m2": -0.44, "asymmetry": 0.09, "isotope": "53Cr", "quadrupole_coupling_size_MHz": 1.61, "highest_NQR_line_MHz": 0.806}, "O1": {"Vzz_1e21_V_per_m2": 4.67, "asymmetry": 0.03, "isotope": "17O", "quadrupole_coupling_size_MHz": 2.89, "highest_NQR_line_MHz": 0.866}, "O2": {"Vzz_1e21_V_per_m2": 4.73, "asymmetry": 0.05, "isotope": "17O", "quadrupole_coupling_size_MHz": 2.93, "highest_NQR_line_MHz": 0.877}}}, "structure": {"cell": {"a": 5.647, "b": 9.8, "c": 5.763, "beta": 108.69}, "sites": [["Na", "2a", 0, 0, 0], ["Na", "4g", 0, 0.3445, 0], ["Y", "4h", 0, 0.1671, 0.5], ["Cr", "2d", 0, 0.5, 0.5], ["O", "4i", 0.2589, 0, 0.705], ["O", "8j", 0.2224, 0.3462, 0.7092]], "relaxed_in": "r²SCAN+U (U = 1 eV on Cr)", "starting_structure": "a calculated one from the Alexandria database"}, "ground_state": {"method": "r²SCAN+U", "program": "dft", "energy_above_hull_meV_per_atom": 63, "magnetic_order": "ferromagnetic", "kind_of_order_is_decided_in_this_method": false}, "notes_on_the_results": {"notes": ["The remaining notes are on the crystal's structure and ground state.", "The magnetic order is undecided, since the lowest states are too close to rank with confidence.", "The gap depends on the order: in r²SCAN+U and on the same k-points, another state, with opposed spins and no net moment, has a gap that is 0.20 eV wider."]}, "run_times": {"this_property": ["r²SCAN+U single point with electric field gradients (12 atoms, 294 k-points, spin-polarised): 21 s on 16 vCPUs (Intel Xeon)."]}}